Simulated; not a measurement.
{"formula": "MgHfP2", "space_group": "R-3m", "property": "band gap", "method": {"name": "HSE06, without phonons or spin–orbit coupling, but for the values that name the coupling", "program": "dft", "known_error": "In our tests HSE06 closed several narrow gaps, of up to 0.3 eV, and an optical one of 0.75 eV. A zero can also be false where the real crystal has a lower symmetry."}, "values": {"band_gap_eV": 0.0, "band_gap_with_spin_orbit_eV": 0.0}, "structure": {"cell": {"a": 3.737, "c": 18.595}, "sites": [["Mg", "3a", 0, 0, 0], ["Hf", "3b", 0, 0, 0.5], ["P", "6c", 0, 0, 0.2476]], "relaxed_in": "r²SCAN", "starting_structure": "a calculated one from the Alexandria database"}, "ground_state": {"method": "r²SCAN", "program": "dft", "energy_above_hull_meV_per_atom": 18, "band_gap_eV": 0.0, "band_gap_with_spin_orbit_eV": 0.0, "magnetic_order": "none"}, "notes_on_the_results": {"notes": ["The valence and conduction bands overlap, by at least 0.53 eV.", "When HSE06 is made self-consistent with spin–orbit coupling, any gap is still under 0.05 eV."]}, "run_times": {"this_property": ["HSE06 single point with band energies (4 atoms, 196 k-points, bands at 1 k-point): 6 s on 16 vCPUs (AMD EPYC).", "HSE06+SOC single point with band energies (4 atoms, 196 k-points, bands at 1 k-point): 31 s on 16 vCPUs (AMD EPYC).", "Together these used 9.9 vCPU-minutes."]}}